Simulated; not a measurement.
{"formula": "K2AcPuSe4", "space_group": "P2/m", "property": "refractive index and optical absorption", "method": {"name": "r²SCAN+rVV10 by independent particles, moved to HSE06's gap, without excitons, local fields, phonons or spin–orbit coupling", "program": "dft", "known_error": "We have no test on magnets, and in our tests on 54 other crystals with direct gaps over 1.2 eV, it missed the refractive index measured below the gap by 3% on average."}, "notes": ["Spin–orbit coupling, which is left out, splits a partly filled f shell, and may change the gap and this spectrum markedly.", "The onsets share the error of HSE06's gap. We have no test on such magnets, and in our tests on four magnetic dioxides of actinides HSE06 missed the measured gap by 0.3 eV on average.", "Coordinates of k are in the reciprocal axes of the conventional cell.", "The remaining notes are on the crystal's structure and ground state.", "A partly filled 5f shell has several states in r²SCAN, and a calculation can end in one that is up to 0.1 eV per atom above the lowest, with another gap and another ranking of the magnetic orders.", "r²SCAN puts the filled 5f levels of plutonium too high and the empty ones too low, so the real gap may be much wider than r²SCAN's.", "With spin–orbit coupling a gap in r²SCAN+rVV10 is usually too narrow, so it needn't be nearer the real one than the gap without.", "r²SCAN+rVV10 can choose the wrong magnetic order, or give one to a crystal that really has none."], "caution": "Some of these results are doubtful; see the notes after them.", "structure": {"cell": {"a": 7.646, "b": 4.444, "c": 7.967, "beta": 108.78}, "sites": [["K", "1a", 0, 0, 0], ["K", "1e", 0.5, 0.5, 0], ["Ac", "1f", 0, 0.5, 0.5], ["Pu", "1g", 0.5, 0, 0.5], ["Se", "2m", 0.2526, 0, 0.7199], ["Se", "2n", 0.2754, 0.5, 0.2878]], "relaxed_in": "r²SCAN+rVV10", "starting_structure": "a calculated one from the Alexandria database"}, "values": {"refractive_index_at_long_wavelengths": 2.14, "electronic_permittivity": 4.6, "refractive_index_at_589_nm": 2.24, "refractive_index_at_589_nm_by_polarisation": {"nearly perpendicular to the ab plane": 2.12, "at 3° from a": 2.28, "along b": 2.32}, "birefringence_at_long_wavelengths": 0.155, "birefringence_at_589_nm": 0.206, "abbe_number": null, "onset_of_direct_absorption_at_1_per_μm_eV": 2.85, "onset_above_band_gap_eV": 0.56, "onset_of_direct_absorption_at_10_per_μm_eV": 3.78, "direct_absorption_at_589_nm_per_μm": 0, "efficiency_of_an_ideal_solar_cell_0.5_μm_thick_by_direct_absorption_percent": 7.4}, "ground_state": {"method": "r²SCAN+rVV10", "program": "dft", "energy_above_hull_meV_per_atom": 12, "magnetic_order": "ferromagnetic", "kind_of_order_is_decided_in_this_method": false}, "notes_on_the_results": {"notes": ["Every transition is moved up by 1.55 eV, which makes the least direct gap 2.35 eV, as in HSE06. The band gap in HSE06 is 2.29 eV, and without phonons nothing is absorbed between the two.", "The transition across r²SCAN+rVV10's least direct gap, at the zone-boundary point k = (0.5, 0.5, −0.5), is forbidden or nearly so: its Kane energy 2|p|²/m is under 0.01 eV. The first transition at that point whose mean Kane energy is 1 eV or more lies 2.37 eV higher.", "Direct absorption that is under 1 per μm, but can still matter in a thick piece, begins at the least direct gap of 2.35 eV.", "Some polarisation reaches 1 per μm at 2.57 eV, and at 3.47 eV all of them do, a spread of 0.90 eV. The first polarisation lies along b and the last at 18° from c, 90° apart. In between, the strongest absorption falls back to 1.0 per μm, at 2.66 eV.", "Up to 9 eV, the mean ε₂, smoothed by 0.1 eV, has peaks of 2.1 at 4.3 eV and 7.6 at 8.1 eV.", "The mean index rises by 0.1051 from 656 to 486 nm, for an Abbe number of 11.8, which doesn't count, since the crystal absorbs at or near those wavelengths.", "Sunlight (AM1.5G) offers 9.0 mA/cm² above the band gap of 2.29 eV, of which a film 500 nm thick on a mirror, with no reflection at its front, absorbs 4.1 by direct transitions. With only the radiative loss of a perfect absorber with that gap, a film's efficiency would be 7.4%. That is as uncertain as the absorption near the edge.", "The shift exceeds the gap that it corrects, so the strength of the absorption near the edge is uncertain. Where that absorption is strong, the index is uncertain too, even at long wavelengths. In a magnet one shift for all transitions is crude, and those within an ion's own shell, which colour many such crystals, are missing. With Pu, spin–orbit coupling could lower the edge by anything from almost nothing to about 1.2 eV, and no value from this spectrum is corrected for that. If p, d or f levels of Pu form a band edge, spin–orbit coupling mixes them, which can brighten a weak or forbidden transition, though not one that parity forbids, and can shrink the spread between polarisations. r²SCAN+rVV10 misplaces the f levels of Pu, so the transitions from or to them are unreliable.", "The remaining notes are on the crystal's structure and ground state.", "The ground state's moments on plutonium are the spins alone, without the orbital moments that spin–orbit coupling brings. The real moments on plutonium, and their order, may be quite different, or they may vanish.", "The magnetic order is undecided, since the lowest states are too close to rank with confidence."]}, "run_times": {"this_property": ["HSE06 single point with band energies, 2 runs (8 atoms, 45 k-points, bands at 9 k-points, spin-polarised): 6.2 to 33 min each on 32 vCPUs (Intel Xeon).", "PBEsol+U single point, 2 runs (8 atoms, 12 k-points, spin-polarised): 24 to 45 s each on 4 vCPUs (Intel Xeon).", "PBEsol+U search for the lowest filling of the orbitals (8 atoms, 12 k-points, spin-polarised, light settings): 4.0 min on 4 vCPUs (Intel Xeon).", "r²SCAN+rVV10 single point with independent-particle optics, 2 runs (8 atoms, 192 k-points, spin-polarised): 98 s (1 k-point for the optics, 38 empty bands) and 9.9 min (69 empty bands, k·p interpolation between the k-points) on 16 vCPUs (Intel Xeon).", "Together these used 24 vCPU-hours."]}}